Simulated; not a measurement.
{"formula": "Cs3Sb2Br9", "space_group": "P-3m1", "property": "an insulator's quasiparticle gap, as photoemission measures it", "method": {"name": "G₀W₀, starting from the crystal as relaxed in r²SCAN+rVV10", "program": "dft", "settings": {"start": "r²SCAN"}, "as_run": ["G₀W₀ from r²SCAN, by the DFT code, on the structure that r²SCAN+rVV10 relaxed in the DFT code, with the screening's full dependence on frequency and without spin–orbit coupling or phonons."], "by_quantity": ["band gap, least direct gap: G₀W₀ from r²SCAN"], "in_general": "One step of many-body perturbation theory corrects a starting functional's band edges for screened exchange and correlation. Excitons, phonons and spin–orbit coupling, which usually lower absorption edges, are left out. Started from r²SCAN it averaged 0.1 eV above 24 simple solids' measured gaps, and started from HSE06 0.3, scattering by 0.2. From r²SCAN, shallow filled d levels left gaps too narrow, by 1.4 eV in CuCl and 0.5 in ZnO, probably partly because our basis is incomplete. The DFT code calculates the quasiparticle levels. Our own scripts extrapolate them in plane waves and k-points, interpolate the corrections onto the crystal's denser bands, and for heavy atoms may estimate spin–orbit coupling from its effect in r²SCAN."}, "notes": ["G₀W₀ from r²SCAN, by the DFT code, on the structure that r²SCAN+rVV10 relaxed in the DFT code, with the screening's full dependence on frequency and without spin–orbit coupling or phonons."], "structure": {"cell": {"a": 7.829, "c": 9.668}, "sites": [["Cs", "1a", 0, 0, 0], ["Cs", "2d", "1/3", "2/3", 0.3305], ["Sb", "2d", "1/3", "2/3", 0.8087], ["Br", "3e", 0.5, 0, 0], ["Br", "6i", 0.1676, 0.8324, 0.6602]], "relaxed_in": "r²SCAN+rVV10", "starting_structure": "a measured one from the Crystallography Open Database"}, "values": {"band_gap_by_G₀W₀_from_r²SCAN_in_eV": 3.18, "least_direct_gap_by_G₀W₀_from_r²SCAN_in_eV": 3.18, "excess_of_the_least_direct_gap_over_the_band_gap_by_G₀W₀_from_r²SCAN_in_eV": 0}, "notes_on_the_results": {"notes": ["Band gap by G₀W₀: 3.18 eV, direct, at Γ. Other k-points, in another valley or along a flat band, lie so near an edge in energy that whether the gap is direct is too close to tell. Taken at face value, the conduction band is 0.02 eV higher at a point near k = (0, 0.23, 0.36) than at Γ. Here k is in the reciprocal axes of the conventional cell.", "In r²SCAN without rVV10, G₀W₀'s two edge states lie 2.04 eV apart. With bare exact exchange in place of r²SCAN's exchange and correlation they would lie 6.9 eV apart, so screening takes back 3.8 eV. The quasiparticles' weights Z are 0.78 at the top and 0.79 at the bottom.", "Convergence: 9 k-points, with the screening and the empty bands cut off at 100 eV, give an unconverged 2.98 eV. Extrapolating the mesh, from 6 and 9 points, changes that by −0.01 eV. Extrapolating the basis, by runs with harder PAW files and cutoffs of up to 260 eV on a coarser mesh, and by a remainder that is fitted to higher cutoffs in small cells, changes it by +0.22 eV. The numerical error is about ±0.06 eV, mostly from the basis.", "Spin–orbit coupling narrows r²SCAN's gap by 0.13 eV, and with its effect on each edge G₀W₀ would give about 3.05 eV."], "on_the_method": {"caveats": ["The numerical error is about ±0.06 eV, mostly from the basis."], "uncertainty_of_the_calculation": {"band gap": "0.06 eV"}}}, "run_times": {"this_calculation": ["G₀W₀@r²SCAN quasiparticle energies with their ground state, 3 runs (14 atoms): from 15 s (1 k-point, 1,225 bands, 100 eV screening cutoff) to 47 s (6 k-points, 1,225 bands, 100 eV screening cutoff) on 4 vCPUs (AMD EPYC), summing to 1.8 min.", "G₀W₀@r²SCAN quasiparticle energies with their ground state, 2 runs (14 atoms): 12 s (9 k-points, 1,225 bands, 100 eV screening cutoff) and 25 s (1 k-point, 2,581 bands, 165 eV screening cutoff) on 16 vCPUs (AMD EPYC).", "G₀W₀@r²SCAN quasiparticle energies with their ground state (14 atoms, 1 k-point, 4,996 bands, 260 eV screening cutoff): 68 s on 60 vCPUs (AMD EPYC).", "r²SCAN+rVV10 single point with band energies (14 atoms, 18 k-points, bands at 3 k-points): 6 s on 4 vCPUs (AMD EPYC).", "r²SCAN single point, 2 runs (14 atoms): 11 s (100 k-points) and 16 s (18 k-points) on 4 vCPUs.", "r²SCAN single point with band energies (14 atoms, 18 k-points, bands at 44 k-points): 7 s on 16 vCPUs (Intel Xeon).", "r²SCAN single point with band energies, 3 runs (14 atoms, 18 k-points): from 6 s (bands at 1 k-point) to 29 s (bands at 16 k-points) on 4 vCPUs, summing to 43 s.", "r²SCAN+SOC single point with band energies (14 atoms, 18 k-points, with a search for the band edges over many further k-points): 14 s on 16 vCPUs (AMD EPYC).", "Together these used 96 vCPU-minutes."]}}